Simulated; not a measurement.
{"formula": "Li3(TeO3)(OH)", "space_group": "P2_1/m", "property": "Seebeck coefficient against doping and temperature", "of": {"carriers": "electrons"}, "method": {"name": "Boltzmann equation at a constant relaxation time, on HSE06's bands with spin–orbit coupling, as our own script fitted them to its levels and r²SCAN's", "program": "The DFT code and BoltzTraP2 26.3.1", "known_error": "In our only tests with gaps over 1 eV in r²SCAN, on three oxides and TiCoSb, whose gaps reach 2.2 eV, it fell short of all 14 measured coefficients, typically by a third."}, "notes": ["BoltzTraP2 interpolated the bands from 276 k-points that symmetry leaves distinct, and misses further points near the edges by about 1 meV.", "Each mass is that of one parabolic band with as many electrons and the same conductivity or Seebeck coefficient.", "The values without an axis are for grains of all orientations side by side. In so low a symmetry the axes are the conductivity's principal ones, which are found anew at each doping and temperature.", "While one sign of carrier conducts, the coefficient depends on how the relaxation time changes with energy, and not on its length. The second set of values has scattering in proportion to the density of states, which in doped crystals missed measurements by more, nearly always falling short, and sometimes had the wrong sign.", "Doping only moves the Fermi level in the static crystal's bands, which is crude at 10²¹ per cm³. Phonon drag and polarons are left out, and whether the crystal can be so doped or so heated isn't calculated.", "The remaining notes are on the crystal's structure and ground state.", "The gap in r²SCAN+rVV10 is typically 20 to 30% too narrow, by our tests."], "caution": "Some of these results are doubtful; see the notes after them.", "structure": {"cell": {"a": 5.388, "b": 6.299, "c": 6.55, "beta": 113.53}, "sites": [["Li", "2e", 0.2195, 0.25, 0.1508], ["Li", "4f", 0.2468, 0.5165, 0.8433], ["H", "2e", 0.0411, 0.25, 0.458], ["Te", "2e", 0.6728, 0.25, 0.6744], ["O", "2e", 0.0505, 0.25, 0.8144], ["O", "2e", 0.9806, 0.25, 0.2984], ["O", "4f", 0.4032, 0.5257, 0.1735]], "relaxed_in": "r²SCAN+rVV10", "starting_structure": "a measured one from the Crystallography Open Database"}, "values": {"net_doping_per_cm3": [1e+18, 1e+19, 1e+20, 1e+21], "seebeck_coefficient_microvolt_per_K": {"300 K": [-658, -460, -265, -92], "600 K": [-737, -538, -341, -153], "900 K": [-780, -582, -384, -191]}, "seebeck_coefficient_with_scattering_by_density_of_states_microvolt_per_K": {"300 K": [-603, -406, -218, -75], "600 K": [-701, -503, -307, -130], "900 K": [-750, -552, -354, -166]}, "seebeck_coefficient_by_axis_microvolt_per_K": {"best conducting": {"300 K": [-655, -458, -267, -100], "600 K": [-737, -538, -340, -145], "900 K": [-768, -569, -371, -221]}, "second": {"300 K": [-649, -450, -248, -112], "600 K": [-766, -568, -370, -182], "900 K": [-812, -614, -416, -172]}, "third": {"300 K": [-675, -477, -283, -56], "600 K": [-703, -505, -307, -121], "900 K": [-750, -552, -354, -166]}}, "conductivity_over_relaxation_time_1e18_per_ohm_m_s": {"300 K": [0.013, 0.13, 1.3, 11], "600 K": [0.011, 0.11, 1.1, 10], "900 K": [0.01, 0.1, 1.0, 9.6]}, "conductivity_over_relaxation_time_by_axis_1e18_per_ohm_m_s": {"best conducting": {"300 K": [0.015, 0.15, 1.5, 14], "600 K": [0.014, 0.14, 1.3, 13], "900 K": [0.012, 0.12, 1.2, 12]}, "second": {"300 K": [0.013, 0.13, 1.3, 10], "600 K": [0.011, 0.11, 1.1, 11], "900 K": [0.011, 0.11, 1.1, 11]}, "third": {"300 K": [0.01, 0.1, 1.0, 8.6], "600 K": [0.0094, 0.093, 0.91, 7.0], "900 K": [0.0073, 0.072, 0.71, 6.1]}}, "fermi_level_above_the_conduction_band_bottom_eV": {"300 K": [-0.13, -0.07, -0.01, 0.09], "600 K": [-0.32, -0.2, -0.08, 0.07], "900 K": [-0.53, -0.35, -0.17, 0.03]}, "conductivity_mass_in_electron_masses": {"300 K": [2.2, 2.2, 2.2, 2.5], "600 K": [2.5, 2.5, 2.5, 2.7], "900 K": [2.8, 2.8, 2.8, 2.9]}, "seebeck_mass_in_electron_masses": {"300 K": [3.6, 3.6, 3.6, 3.3], "600 K": [3.3, 3.3, 3.3, 3.1], "900 K": [3.1, 3.1, 3.1, 3.0]}, "highest_power_factor_over_relaxation_time_1e10_W_per_m_K2_s": {"300 K": 12, "600 K": 24, "900 K": 35}, "doping_at_that_power_factor_per_cm3": {"300 K": 4e+20, "600 K": 9e+20, "900 K": 1e+21}, "seebeck_coefficient_at_that_power_factor_microvolt_per_K": {"300 K": -161, "600 K": -164, "900 K": -191}, "gap_of_these_bands_eV": 5.0}, "ground_state": {"method": "r²SCAN+rVV10", "program": "dft", "energy_above_hull_meV_per_atom": 0, "magnetic_order": "none"}, "notes_on_the_results": {"notes": ["The bands are r²SCAN's, corrected by a fit to HSE06's own levels at 45 k-points. Near the edges the fit misses a point that is left out of it by about 3 meV, on average.", "The bands have a gap of 5.00 eV, against a gap of 4.12 eV in r²SCAN with spin–orbit coupling.", "Within 0.3 eV of their bottom, the conduction bands have minima at the zone-boundary point k = (0.5, 0, −0.5) (one valley), at the zone-boundary point k = (0.5, 0, 0) (one valley, 0.01 eV higher) and at a point near k = (0.39, 0, −0.17) (2 valleys, 0.22 eV higher). Here k is in the reciprocal axes of the conventional cell. Valleys with a barrier of under 15 meV between them count as one.", "The highest power factor is sought among the dopings of 10¹⁷ to 10²¹ per cm³ that give the coefficient the carriers' own sign, and leave the Fermi level within 0.5 eV of the gap. At 900 K it is still rising at one of those limits."]}, "run_times": {"this_property": ["r²SCAN single point (18 atoms, 48 k-points): 7 s on 4 vCPUs (AMD EPYC).", "r²SCAN single point (18 atoms, 180 k-points): 7 s on 16 vCPUs (AMD EPYC).", "r²SCAN single point with band energies (18 atoms, 48 k-points, bands at 124 k-points): 8 s on 16 vCPUs (AMD EPYC).", "r²SCAN single point with band energies, 2 runs (18 atoms, 48 k-points): 6 s (bands at 10 k-points) and 12 s (bands at 36 k-points) on 4 vCPUs (AMD EPYC).", "r²SCAN+SOC single point with band energies, 5 runs (18 atoms, 48 k-points): from 8 s (bands at 13 k-points) to 33 s (bands at 125 k-points) on 16 vCPUs (AMD EPYC), summing to 96 s.", "Gaussian-process model of a hybrid's correction to the bands, 3 runs: 1 s each on 4 vCPUs (AMD EPYC), summing to 3 s.", "HSE06+SOC single point with band energies, 2 runs (18 atoms, 20 k-points, light settings): 63 s (bands at 16 k-points) and 76 s (bands at 20 k-points) on 16 vCPUs (AMD EPYC).", "BoltzTraP2, band interpolation and Boltzmann transport (18 atoms, 9 bands, 276 irreducible k-points): 3 s on 4 vCPUs (AMD EPYC).", "BoltzTraP2, band interpolation and search for valleys (18 atoms, 9 bands, 276 irreducible k-points): 3 s on 4 vCPUs (AMD EPYC).", "Together these used 69 vCPU-minutes."]}}